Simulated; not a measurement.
{"formula": "Li2AgYBr6", "space_group": "C2", "property": "orbital make-up of the electronic states", "method": {"name": "r²SCAN+rVV10, with Löwdin's projections of the states", "program": "our DFT code", "known_error": "In our tests on 61 crystals, our DFT code and VASP agreed within 0.05 eV on a centre and 1 point on a share nine times in ten, but another choice of orbitals often changes a share by 10 to 60% of itself, and typically moves a centre by 0.1 eV, or by 0.3 for an early metal's d and 0.7 for a metal's p."}, "notes": ["Our DFT code projects the states on free atoms' orbitals, made orthogonal by Löwdin's method, and our own script averages over energy, so counts and shares are approximate.", "A shell's centre is the mean energy of the middle 80% of its filled states, over all its element's atoms, and its marks are the means around their 10% and 90% points. Its count includes its share of the bonds, so a formally empty shell has one too.", "Energies are from the valence-band top, and states are counted down to −12 eV, or −17 for Y 4d and Br 4p. A shell may have gaps between its marks, so its centre is a mean and needn't be a level. Weight in a distant band can pull a mark far out, and the centre too.", "The shares of the highest filled and the lowest empty state are means over any states that are degenerate with them. Those within 0.3 eV can differ, since a flatter band nearby can outweigh that state.", "The rest of the states lies in shells that aren't named, such as most elements' outer s, or in no orbital, as between the atoms. Most metals' empty p shells aren't projected on, so their neighbours' counts and shares take in part of that weight.", "The d shell of Y is wide enough to take in part of the neighbours' states, so its weight in the filled states can be too high.", "These states are calculated without spin–orbit coupling, which would split Br 4p.", "The remaining notes are on the crystal's structure and ground state.", "r²SCAN+rVV10 puts Cu's and Ag's filled d levels too high, so such a compound's gap is typically 1 to 2 eV too narrow, and can close."], "structure": {"cell": {"a": 6.862, "b": 11.894, "c": 6.881, "beta": 109.09}, "sites": [["Li", "2a", 0, 0, 0], ["Li", "2a", 0, 0.3394, 0], ["Ag", "2b", 0, 0.5093, 0.5], ["Y", "2a", 0, 0.6688, 0], ["Br", "4c", 0.2468, 0.4992, 0.2407], ["Br", "4c", 0.237, 0.1681, 0.2364], ["Br", "4c", 0.2474, 0.8376, 0.2369]], "relaxed_in": "r²SCAN+rVV10", "starting_structure": "a calculated one, made by putting other elements into a structure from the Materials Project or the Crystallography Open Database and relaxing it with the learned potential PET-OMat"}, "values": {"filled_shells": {"Ag 4d": {"electrons_per_atom": 9.9, "centre_eV": -1.88, "lower_mark_eV": -3.2, "upper_mark_eV": -0.3}, "Y 4d": {"electrons_per_atom": 1.7, "centre_eV": null, "lower_mark_eV": null, "upper_mark_eV": -1.4}, "Br 4p": {"electrons_per_atom": 5.5, "centre_eV": -2.02, "lower_mark_eV": -3.4, "upper_mark_eV": -0.7}}, "shares_within_0.3_eV_of_the_valence_band_top_percent": {"Br 4p": 58, "Ag 4d": 39, "Y 4d": 1, "the rest": 2}, "shares_within_0.3_eV_of_the_conduction_band_bottom_percent": {"Y 4d": 78, "Br 4p": 9, "the rest": 13}, "shares_of_the_highest_filled_state_percent": {"Br 4p": 62, "Ag 4d": 35, "Y 4d": 2, "the rest": 1}, "shares_of_the_lowest_empty_state_percent": {"Y 4d": 80, "Br 4p": 7, "Ag 4d": 1, "the rest": 13}}, "ground_state": {"method": "r²SCAN+rVV10", "program": "our DFT code", "energy_above_hull_meV_per_atom": 12, "magnetic_order": "none"}, "notes_on_the_results": {"notes": ["Part of Y 4d lies far down, among the s bands, which pull its lower mark down to −13.6 eV, and can pull its centre too, which comes out at −3.58 eV, so neither is given as a value."]}, "run_times": {"this_property": ["Our DFT code, r²SCAN+rVV10 single point with density of states (10 atoms, 100 k-points, 900-point k-mesh for the density of states): 42 s on 16 vCPUs (Intel Xeon)."]}}